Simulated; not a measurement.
{"formula": "KPdAlF6", "space_group": "P312", "property": "refractive index and optical absorption", "method": {"name": "r²SCAN by independent particles, moved to HSE06's gap, without excitons, local fields, phonons or spin–orbit coupling", "program": "dft", "known_error": "We have no test on magnets, and in our tests on 54 other crystals with direct gaps over 1.2 eV, it missed the refractive index measured below the gap by 3% on average."}, "notes": ["In a magnet one shift for all transitions is crude, and those within an ion's own shell, which colour many such crystals, are missing.", "The onsets share the error of HSE06's gap. In our one test on a magnet of a 4d or 5d metal HSE06's gap was about 2 eV wider than the measured one, and in 44 magnetic insulators of 3d metals it missed by 0.7 eV on average.", "The remaining notes are on the crystal's structure and ground state.", "r²SCAN can choose the wrong magnetic order, or give one to a crystal that really has none."], "caution": "Some of these results are doubtful; see the notes after them.", "values": {"refractive_index_at_long_wavelengths": 1.44, "electronic_permittivity": 2.08, "refractive_index_at_589_nm": 1.45, "refractive_index_at_589_nm_by_polarisation": {"across c": 1.47, "along c": 1.42}, "birefringence_at_long_wavelengths": 0.046, "birefringence_at_589_nm": 0.052, "abbe_number": 52, "onset_of_direct_absorption_at_1_per_μm_eV": 4.27, "onset_above_band_gap_eV": 0.06, "onset_of_direct_absorption_at_10_per_μm_eV": 6.45, "direct_absorption_at_589_nm_per_μm": 0, "efficiency_of_an_ideal_solar_cell_0.5_μm_thick_by_direct_absorption_percent": 0.0}, "structure": {"cell": {"a": 5.378, "c": 5.551}, "sites": [["K", "1a", 0, 0, 0], ["Pd", "1d", "1/3", "2/3", 0.5], ["Al", "1f", "2/3", "1/3", 0.5], ["F", "6l", 0.3945, 0.0503, 0.6865]], "relaxed_in": "r²SCAN", "starting_structure": "a calculated one from the Alexandria database"}, "ground_state": {"method": "r²SCAN", "program": "dft", "energy_above_hull_meV_per_atom": 29, "magnetic_order": "antiferromagnetic", "kind_of_order_is_decided_in_this_method": false}, "notes_on_the_results": {"notes": ["Every transition is moved up by 1.80 eV, which makes the least direct gap 4.27 eV, as in HSE06. The band gap in HSE06 is 4.22 eV, and without phonons nothing is absorbed between the two.", "The transition across r²SCAN's least direct gap is forbidden or nearly so: its Kane energy 2|p|²/m is under 0.01 eV. No transition at that point up to 3.0 eV higher has a mean Kane energy of 1 eV.", "Some polarisation reaches 1 per μm at 4.27 eV, and at 4.58 eV all of them do, a spread of 0.31 eV. By axis, it is first reached at 4.27 eV across c and 4.56 eV along c. In between, the strongest absorption falls back to 0.02 per μm, at 4.50 eV.", "Up to 11 eV, the mean ε₂, smoothed by 0.1 eV, has peaks of 1.8 at 6.6 eV, 0.95 at 7.9 eV and 0.73 at 8.5 eV.", "The order of its spins splits polarisations that the given structure makes alike, so the spread of the onsets is unsure, and the birefringence may owe something to that order.", "The remaining notes are on the crystal's structure and ground state.", "The magnetic order is undecided, since the lowest states are too close to rank with confidence.", "The gap depends on the order: in r²SCAN and on the same k-points, another state, with a net moment of 2.0 μB per formula unit, has a gap that is 0.07 eV narrower.", "Without a U, the gap in r²SCAN of a compound with moments on an open d shell can be several times too narrow."]}, "run_times": {"this_property": ["HSE06 single point (18 atoms, 32 k-points, spin-polarised): 51 s on 16 vCPUs (Intel Xeon).", "r²SCAN single point with independent-particle optics (18 atoms, 162 k-points, 140 bands, k·p interpolation between the k-points, spin-polarised): 2.1 min on 16 vCPUs (Intel Xeon).", "r²SCAN single point with independent-particle optics (18 atoms, 162 k-points, 1 k-point for the optics, 37 empty bands, spin-polarised): 44 s on 16 vCPUs (Intel Xeon).", "Together these used 59 vCPU-minutes."]}}